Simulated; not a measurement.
{"formula": "Ca2Rh3PdSn4", "space_group": "P-4m2", "property": "relaxed structure and formation energy", "method": {"name": "r²SCAN", "program": "dft", "known_error": "On alloys and other crystals with few anions or none in our tests, it missed measured formation enthalpies by 0.05 eV per atom and volumes by 1.5% on average. Its competing phases and elements may have used any of our builds. Put on one zero, their energies agreed within 0.13 meV per atom in nine of ten, but about one magnetic run in fifty ended in another state."}, "notes": ["A learned potential took the relaxation's first steps, and DFT finished it. No distortion of lower symmetry was looked for, except any that an order of spins or orbitals brings, so the crystal may be unstable against one.", "The values with spin–orbit coupling rest on a further run, with no atom moved. All the others leave it out.", "The hull is built from a list of measured and predicted phases of these elements, in the same method. Most of those were relaxed by a learned potential and then loosely by DFT, which in a few left the potential's cell as it was.", "In our tests the cohesive energies of 22 transition metals missed by 0.4 eV per atom on average, and a compound carries its elements' errors in proportion.", "The states at the Fermi level are averaged over about 0.1 eV.", "A label such as Rh1 counts that element's sites, in the structure's order.", "Our list of phases has no other structure of this formula, so none was compared.", "r²SCAN puts grey tin, the reference for Sn, about 0.1 eV per atom too far below white tin, the metal (against the real difference in Mehl et al., arXiv:2010.07168). So a metal's formation energy can be about 0.1 eV too high for each Sn atom, as our fit to measured intermetallics also finds, with a wide scatter. That changes its energy above the hull only where elemental Sn is a competing phase."], "values": {"formation_energy_eV_per_atom": -0.651, "energy_above_hull_meV_per_atom": 29, "cohesive_energy_eV_per_atom": 4.41, "band_gap_eV": 0.0, "states_at_fermi_level_per_eV_per_atom": 0.67, "unenhanced_sommerfeld_coefficient_mJ_per_K2_per_mol_of_atoms": 1.57, "density_g_per_cm3": 7.46, "volume_Å3_per_atom": 21.6, "magnetic_order": "none", "formation_energy_with_spin_orbit_eV_per_atom": -0.648, "band_gap_with_spin_orbit_eV": 0.0, "states_at_fermi_level_with_spin_orbit_per_eV_per_atom": 0.67, "dimensions_of_bonding": 3, "is_polar": false, "nearest_neighbours_Å": {"Rh–Sn": 2.57, "Pd–Sn": 2.63, "Ca–Sn": 3.43}, "neighbours": {"Ca": "8 Sn (4 at 3.43 and 4 at 3.52 Å), 6 Rh at 3.45 Å and 2 Pd at 3.45 Å [1 more Sn at 3.98 Å]", "Rh1": "4 Sn at 2.63 Å, 4 Pd at 3.19 Å and 4 Ca at 3.45 Å", "Rh2": "5 Sn (1 at 2.57 and 4 at 2.64 Å) and 4 Ca at 3.45 Å", "Pd": "4 Sn at 2.63 Å, 4 Rh at 3.19 Å and 4 Ca at 3.45 Å", "Sn1 and Sn2": "4 Rh at 2.64 Å, 4 Sn at 3.19 Å and 4 Ca at 3.52 Å [distorted cuboctahedron]", "Sn3": "3 Rh (1 at 2.57 and 2 at 2.63 Å), 2 Pd at 2.63 Å and 4 Ca at 3.43 Å [1 more Ca at 3.98 Å]"}, "lowest_mixture_of_other_formulas": [{"formula": "CaRh2Sn2", "space_group": "P4/nmm", "share_of_atoms": 0.583, "formation_energy_eV_per_atom": -0.658, "structure_is_from": "Alexandria"}, {"formula": "CaRh4Sn6", "space_group": "I-42m", "share_of_atoms": 0.183, "formation_energy_eV_per_atom": -0.597, "structure_is_from": "OQMD"}, {"formula": "CaPd2Sn", "space_group": "Pna2_1", "share_of_atoms": 0.133, "formation_energy_eV_per_atom": -0.767, "structure_is_by_analogy": true}, {"formula": "CaPdSn", "space_group": "Pnma", "share_of_atoms": 0.1, "formation_energy_eV_per_atom": -0.843, "structure_is_from": "the Materials Project"}], "energy_above_that_mixture_meV_per_atom": 29}, "structure": {"cell": {"a": 4.509, "c": 10.624}, "sites": [["Ca", "2g", 0, 0.5, 0.2461], ["Rh", "1a", 0, 0, 0], ["Rh", "2g", 0, 0.5, 0.6301], ["Pd", "1b", 0.5, 0.5, 0], ["Sn", "1c", 0.5, 0.5, 0.5], ["Sn", "1d", 0, 0, 0.5], ["Sn", "2g", 0, 0.5, 0.8719]], "relaxed_in": "r²SCAN", "before_relaxation": {"source": "a calculated one from the Alexandria database", "space_group": "P-4m2", "cell": {"a": 4.568, "c": 10.608}, "sites": [["Ca", "2g", 0, 0.5, 0.2434], ["Rh", "1a", 0, 0, 0], ["Rh", "2g", 0, 0.5, 0.629], ["Pd", "1b", 0.5, 0.5, 0], ["Sn", "1c", 0.5, 0.5, 0.5], ["Sn", "1d", 0, 0, 0.5], ["Sn", "2g", 0, 0.5, 0.8725]]}}, "notes_on_the_results": {"notes": ["The formation energy is relative to fcc Ca, fcc Rh, fcc Pd (ferromagnetic in r²SCAN, unlike the real metal; the moments lower that metal by about 10 meV per Pd atom) and grey Sn.", "No lower state came from starting with parallel or opposed spins."]}, "run_times": {"relaxation_and_ground_state": ["The learned potential PET-MAD, first guess at the structure, which DFT may not use (10 atoms): 13 s on 4 vCPUs (AMD EPYC).", "r²SCAN single point, 8 runs: from 14 s (10 atoms, 144 k-points, light settings) to 56 s (20 atoms, 72 k-points, spin-polarised, light settings) on 4 vCPUs (AMD EPYC), summing to 4.0 min.", "r²SCAN single point (20 atoms, 72 k-points, spin-polarised, light settings): 27 s on 16 vCPUs (AMD EPYC).", "r²SCAN relaxation (10 atoms, 192 k-points, 7 steps): 14 s on 16 vCPUs (AMD EPYC).", "r²SCAN single point with band energies (10 atoms, 196 k-points, bands at 121 k-points): 18 s on 16 vCPUs (AMD EPYC).", "r²SCAN single point with density of states (10 atoms, 147 k-points, 1,176-point k-mesh for the density of states): 18 s on 16 vCPUs (AMD EPYC).", "r²SCAN+SOC single point with density of states (10 atoms, 147 k-points, 1,176-point k-mesh for the density of states): 51 s on 16 vCPUs (AMD EPYC).", "Together these used 51 vCPU-minutes."]}}